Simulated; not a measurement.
{"formula": "Zr12AlSn3", "space_group": "P4/mmm", "property": "Mössbauer parameters", "of": {"nucleus": "119Sn"}, "method": {"name": "r²SCAN", "program": "dft", "known_error": "In our tests its isomer shifts missed 27 measured ones by 0.12 mm/s on average, and its splittings were typically a quarter off, and too large for tin(II)."}, "notes": ["The parameters are for atoms at rest. Velocities are for the γ ray of 23.87 keV. The splitting has the sign of eQVzz, for the excited level's tabulated quadrupole moment Q of −132 mb (Stone, IAEA, INDC(NDS)-0833, 2021). A site's number counts its element's sites in the structure's order.", "The isomer shift is against CaSnO₃ or SnO₂, from the density at the nucleus by a straight line that is fitted to the measured shifts of 27 sites. How well it ranks similar crystals hasn't been tested.", "Spin–orbit coupling is left out, which can move the gradients at and beside Sn. In our tests it moved some heavy elements' by next to nothing, and Bi's in Bi₂Se₃ by over half."], "caution": "Some of these results are doubtful; see the notes after them.", "values": {"sites": {"Sn1": {"isomer_shift_mm_per_s": 1.46, "quadrupole_splitting_mm_per_s": 0.04}, "Sn2": {"isomer_shift_mm_per_s": 1.48, "quadrupole_splitting_mm_per_s": -0.03}}, "mean_isomer_shift_mm_per_s": 1.47}, "structure": {"cell": {"a": 4.435, "c": 17.873}, "sites": [["Zr", "1a", 0, 0, 0], ["Zr", "1b", 0, 0, 0.5], ["Zr", "2g", 0, 0, 0.2463], ["Zr", "4i", 0, 0.5, 0.1202], ["Zr", "4i", 0, 0.5, 0.373], ["Al", "1c", 0.5, 0.5, 0], ["Sn", "1d", 0.5, 0.5, 0.5], ["Sn", "2h", 0.5, 0.5, 0.2483]], "relaxed_in": "r²SCAN", "starting_structure": "a guess, made by putting other elements into another crystal's structure, and relaxing or resizing it with learned potentials"}, "ground_state": {"method": "r²SCAN", "program": "dft", "energy_above_hull_meV_per_atom": 32, "magnetic_order": "none"}, "notes_on_the_results": {"notes": ["At Sn1, a coarser mesh of k-points changes the quadrupole splitting by 0.02 mm/s.", "So its gradient, in 10²¹ V/m², isn't given as a value: Vzz = −0.49 along c and η = 0.", "At Sn2, a coarser mesh of k-points changes the quadrupole splitting by 0.01 mm/s.", "So its gradient, in 10²¹ V/m², isn't given as a value: Vzz = +0.36 along c and η = 0.", "By Löwdin's projections, Sn1's valence shell holds 1.30 s and 3.26 p electrons, of which the p orbital along the axis of Vzz holds 1.10 electrons, and the two across it 1.08 each on average; Sn2's valence shell holds 1.29 s and 3.22 p electrons, of which the p orbital along the axis of Vzz holds 1.07 electrons, and the two across it 1.07 each on average. These counts move charge from anions to cations, so they compare only between sites with like neighbours, and to about 0.03 electron. In our tests an imbalance of under 0.2 electron followed the gradient poorly. In a few test crystals an s electron was worth about +3.6 mm/s of shift, and a p electron −0.4."]}, "run_times": {"this_property": ["r²SCAN single point with electric field gradients (16 atoms, 588 k-points): 15 s on 16 vCPUs (AMD EPYC).", "r²SCAN single point with electric field gradients (16 atoms, 256 k-points): 25 s on 4 vCPUs (AMD EPYC).", "r²SCAN single point (16 atoms, 676 k-points): 28 s on 16 vCPUs (AMD EPYC).", "Together these used 13 vCPU-minutes."]}}